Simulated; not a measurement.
{"formula": "Mo3S3I", "space_group": "R-3", "property": "relaxed structure and formation energy", "method": {"name": "r²SCAN", "program": "dft", "known_error": "On compounds other than oxides and halides in our tests, it missed measured formation enthalpies by 0.06 eV per atom and volumes by 1.6% on average. Its competing phases and elements may have used any of our builds. Put on one zero, their energies agreed within 0.13 meV per atom in nine of ten, but about one magnetic run in fifty ended in another state."}, "notes": ["A learned potential took the relaxation's first steps, and DFT finished it. No distortion of lower symmetry was looked for, except any that an order of spins or orbitals brings, so the crystal may be unstable against one.", "The values with spin–orbit coupling rest on a further run, with no atom moved and the spins started along c. All the others leave it out.", "The hull is built from a list of measured and predicted phases of these elements, in the same method. Most of those were relaxed by a learned potential and then loosely by DFT, which in a few left the potential's cell as it was.", "In our tests the cohesive energies of 22 transition metals missed by 0.4 eV per atom on average, and a compound carries its elements' errors in proportion.", "The states at the Fermi level are averaged over about 0.1 eV.", "The formation energy is relative to bcc Mo, orthorhombic S₈ and solid I₂.", "Our list of phases has no other structure of this formula, so none was compared."], "caution": "Some of these results are doubtful; see the notes after them.", "structure": {"cell": {"a": 9.816, "c": 10.514}, "sites": [["Mo", "18f", 0.0107, 0.1652, 0.3975], ["S", "18f", 0.0341, 0.392, 0.2616], ["I", "6c", 0, 0, 0.1775]], "relaxed_in": "r²SCAN", "before_relaxation": {"source": "a calculated one from the Materials Cloud three-dimensional crystals database, as copied in the data set Massive Atomic Diversity", "space_group": "R-3", "cell": {"a": 9.517, "c": 10.425}, "sites": [["Mo", "18f", 0.0153, 0.1737, 0.3926], ["S", "18f", 0.0263, 0.3913, 0.2572], ["I", "6c", 0, 0, 0.176]]}}, "values": {"formation_energy_eV_per_atom": -0.733, "energy_above_hull_meV_per_atom": 14, "cohesive_energy_eV_per_atom": 4.59, "band_gap_eV": 0.0, "states_at_fermi_level_per_eV_per_atom": 0.58, "unenhanced_sommerfeld_coefficient_mJ_per_K2_per_mol_of_atoms": 1.37, "density_g_per_cm3": 5.8, "volume_Å3_per_atom": 20.89, "magnetic_order": "ferromagnetic", "kind_of_order_is_decided_in_this_method": false, "net_moment_μB_per_formula_unit": 0.74, "formation_energy_with_spin_orbit_eV_per_atom": -0.728, "band_gap_with_spin_orbit_eV": 0.0, "states_at_fermi_level_with_spin_orbit_per_eV_per_atom": 0.61, "dimensions_of_bonding": 3, "is_polar": false, "nearest_neighbours_Å": {"Mo–S": 2.42, "Mo–I": 2.8}, "neighbours": {"Mo": "4 S at 2.42 to 2.56 Å, 4 Mo (2 at 2.67 and 2 at 2.72 Å) and 1 I at 2.80 Å", "S": "4 Mo at 2.42 to 2.56 Å", "I": "3 Mo at 2.80 Å"}, "lowest_mixture_of_other_formulas": [{"formula": "MoS2", "space_group": "P6_3/mmc", "share_of_atoms": 0.536, "formation_energy_eV_per_atom": -0.977, "structure_is_from": "the Materials Project"}, {"formula": "Mo2SI2", "space_group": "Cmcm", "share_of_atoms": 0.357, "formation_energy_eV_per_atom": -0.627, "structure_is_by_analogy": true}, {"formula": "Mo", "share_of_atoms": 0.107}], "energy_above_that_mixture_meV_per_atom": 14}, "measured": ["Measured: band gap 0 eV (a metal, no gap)."], "notes_on_the_results": {"notes": ["Through its 4 S and 1 I, Mo shares edges with 5 Mo, and corners with 4 Mo (Mo–S–Mo 134 to 137°).", "The magnetic order is undecided, since the lowest states are too close to rank with confidence. DFT often gives a metal weak moments that the real one lacks, so this one's may not be real."]}, "run_times": {"relaxation_and_ground_state": ["r²SCAN single point, 2 runs (14 atoms): 14 s (128 k-points, light settings) and 16 s (54 k-points, spin-polarised) on 4 vCPUs (AMD EPYC).", "r²SCAN single point, 9 runs: from 9 s to 58 s (both of those: 14 atoms, 128 k-points, spin-polarised, light settings) on 16 vCPUs (AMD EPYC), summing to 3.0 min.", "r²SCAN relaxation, 2 runs (14 atoms, 128 k-points): 14 s (7 steps) and 23 s (spin-polarised, 6 steps) on 16 vCPUs (AMD EPYC).", "r²SCAN single point with band energies, 3 runs (14 atoms, 320 k-points, spin-polarised): from 20 s (bands at 37 k-points) to 36 s (bands at 156 k-points) on 16 vCPUs (AMD EPYC), summing to 82 s.", "r²SCAN single point with density of states (14 atoms, 81 k-points, 648-point k-mesh for the density of states, spin-polarised): 20 s on 16 vCPUs (AMD EPYC).", "r²SCAN+SOC single point with density of states (14 atoms, 81 k-points, 648-point k-mesh for the density of states): 2.6 min on 16 vCPUs (AMD EPYC).", "Together these used 2.1 vCPU-hours."]}}